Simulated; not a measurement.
{"material": "amorphous Si₆₆Y₁₉Al₁₅ oxide", "family": "silicate, aluminate and oxynitride glasses", "design": {"Al": 15, "Mg": 0, "Sr": 0, "La": 0, "Y": 19, "Sc": 0, "Ta": 0, "Ti": 0, "nitrogen": 0}, "nominal_atomic_percent": {"Si": 23.32, "Y": 6.71, "Al": 5.3, "O": 64.66}, "method": "A learned potential (a NEP fitted to r²SCAN) cooled 16 melts of about 399 atoms from 3898 K at 7 K/ps in LAMMPS. Anions were kept from pairing in the melts, and any percentage of N in the name is of the anions. The densities and neighbours are the potential's, at 300 K, over the 16 that stayed amorphous. The mean coordination counts the anions around a cation, which lie within 2.4 Å of Al, 2.1 Å of Si and 3 Å of Y. The neighbours are counted in the same way. The rest are means over small cells, which the potential quenched faster. r²SCAN in the DFT code relaxed the atoms without spin, in a cell whose volume the potential had set, and HSE06 was run on the result. A gap lies between a cell's highest filled and lowest empty levels at Γ, so tail and defect states count. The formation energy is from the elements' crystals and O₂ and N₂ molecules, with no correction. The quench is many orders of magnitude faster than any real melt's, and the glass has no hydrogen or pores, so a deposited film may be denser or lighter. This composition may crystallise or unmix when it is really melted.", "check_against_measurements": {"summary": "This method's density was compared with 56 measurements on bulk silicate, aluminate and oxynitride glasses, of which 23 were new after the potential's last refit. It was 4% low on average and 11% low at worst, in the only glass with Ta, and a change between two glasses was off by 3.7% (root mean square). Only one glass had Ti, and every one with nitrogen also had Mg, Sr, Sc, Y or La. The number density is the same quantity over the known mean mass, so it has the same errors. No deposited film was compared, and nor was any gap, formation energy or coordination number.", "properties": {"density": {"bar": "met", "least_change_taken_as_resolved": "8%"}, "number density": {"bar": "met", "least_change_taken_as_resolved": "8%"}}}, "density_g_per_cm3": {"mean": 2.832, "standard_error": 0.015}, "atoms_per_nm3": {"mean": 70.196, "standard_error": 0.368}, "mean_coordination": {"mean": 4.477, "standard_error": 0.008}, "formation_energy_ev_per_atom": {"mean": -3.102, "standard_error": 0.009}, "r2scan_gap_ev": {"mean": 4.755, "standard_error": 0.129}, "hse06_gap_ev": {"mean": 5.863, "standard_error": 0.125}, "each_glass_density_g_per_cm3": [2.83, 2.799, 2.875, 2.843, 2.874, 2.911, 2.798, 2.86, 2.839, 2.776, 2.835, 2.899, 2.655, 2.855, 2.837, 2.823], "neighbours": {"Al": {"O": {"number": 4.147, "distance_angstrom": 1.784}}, "Si": {"O": {"number": 4.003, "distance_angstrom": 1.63}}, "Y": {"O": {"number": 6.382, "distance_angstrom": 2.377}}}, "small_cells": {"asked": 6, "relaxed": 6, "with_hse06": 6, "whose_relaxation_ended_early": 0, "with_crystalline_order": 0}, "run_times": ["a learned potential's quench at 7 K/ps in LAMMPS, 4 melts to a run, 4 runs (399 atoms): 3,776 to 3,981 s each on 4 vCPUs (AMD EPYC).", "a learned potential's quench of 6 small cells in LAMMPS (82 atoms): 234 s on 4 vCPUs (AMD EPYC).", "r²SCAN relaxation, 6 runs (82 atoms): 28 to 155 s each on 16 vCPUs (AMD EPYC, Intel Xeon).", "r²SCAN single point, 6 runs (82 atoms): 5 to 19 s each on 16 vCPUs (AMD EPYC, Intel Xeon).", "HSE06 single point, 6 runs (82 atoms): 10 to 29 s each on 16 vCPUs (AMD EPYC, Intel Xeon)."]}